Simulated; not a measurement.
{"formula": "TiCl2", "space_group": "P-3m1", "property": "magnetocrystalline anisotropy and orbital moments", "method": {"name": "r²SCAN with spin–orbit coupling, in the projected form, by second variation", "program": "dft", "known_error": "Our tests hardly cover such a crystal, and so don't give its error. r²SCAN has no unique form for spins that can tilt. On 60 random magnets with small cells, in the DFT code but with older PAW data and coarser k-meshes, the spin–orbit part in its multicollinear form, which we trust less, differed from the projected form's by a median of 21%, and had the other sign for 6. In the projected form, second variation came within 10% of self-consistent runs for 56 of the 58 of those that had both."}, "notes": ["These values belong to the calculated collinear order, which may well not be the real one, and another order would have others.", "Spin–orbit coupling is added to the collinear state by second variation. In r²SCAN the spin moments within atomic spheres are Ti ±1.49 μB. This calculation leaves out the U, so its moments and gap differ from the ground state's. Without spin–orbit coupling, and on a rough k-mesh, the gap is about 1.0 eV.", "The anisotropy is for 0 K, and includes the dipolar energy. We haven't tested the orbital moments against measurements.", "The remaining notes are on the crystal's structure and ground state.", "In our tests on five chlorides and bromides, the gap in r²SCAN with a U was up to 1.5 eV too narrow.", "r²SCAN+U+rVV10 can choose the wrong magnetic order, or give one to a crystal that really has none."], "caution": "Some of these results are doubtful; see the notes after them.", "structure": {"cell": {"a": 3.705, "c": 5.792}, "sites": [["Ti", "1a", 0, 0, 0], ["Cl", "2d", "1/3", "2/3", 0.2416]], "relaxed_in": "r²SCAN+U+rVV10 (U = 1.4 eV on Ti)", "starting_structure": "a calculated one from the Materials Project"}, "values": {"anisotropy_constant_MJ_per_m3": 0.046, "anisotropy_energy_meV_per_magnetic_atom": 0.02, "easy_axis": "a", "hard_axis": "[0.31 0.62 1]", "direction_is_clear_of_the_known_error": false, "orbital_moments_μB": {"spins along a": {"Ti": -0.028}, "spins along [0.50 1 −0.19]": {"Ti": -0.027}}}, "ground_state": {"method": "r²SCAN+U+rVV10", "program": "dft", "energy_above_hull_meV_per_atom": 0, "magnetic_order": "antiferromagnetic", "kind_of_order_is_decided_in_this_method": false}, "notes_on_the_results": {"notes": ["In the calculated order, spins are opposed in 2/3 of the Ti–Ti pairs at 3.71 Å. The real crystal's pattern can be another.", "These values may be far off, even in sign, since it is an insulator whose Ti has 2 of one spin's d orbitals, and none of the other's, over 80% full.", "The easiest direction comes out as a. Spins along [0.50 1 −0.19] cost 0.0198 meV per magnetic atom more, and along [0.31 0.62 1], the hardest, 0.0531. The barrier between the first two is K = 0.046 MJ/m³. K is less than semilocal functionals usually miss by in an insulator, so which direction is easier isn't settled. The order has less symmetry than the crystal, and this is for the domain whose spins are reversed by the shortest step along [110] and kept by that along a.", "In meV per magnetic atom, the energy along [0.50 1 −0.19] less that along a is made of +0.0037 from spin–orbit coupling in second variation and +0.0161 from the dipolar fields between the atoms (without a sample's shape). Half the change in each element's spin–orbit energy is Ti +0.0035, Cl +0.0002. That splits what two elements cause together equally between them, and would add up to the first part if second order were exact.", "Orbital moments are means over a site's atoms, projected on orthogonalised (Löwdin) atomic orbitals, in second variation, and positive where parallel to the atom's spin.", "The dipolar part is summed over the spin density of the run without spin–orbit coupling. It leaves out each atom's field on itself, taking an atom to be all the points that lie nearest to it. With touching spheres as the atoms, it would be +0.0157 meV per magnetic atom, in place of +0.0161.", "In its projected form, r²SCAN sees the spin density only along the direction that is being tested, so a tilt of the spins away from that direction has no exchange field.", "The finest k-mesh has 960 points, with a smearing of 0.05 eV. The directions are compared by their free energies at that smearing. The PAW data and the cutoff, of 396 eV, are the defaults of the DFT code.", "The remaining notes are on the crystal's structure and ground state.", "The crystal's relaxation moved far from the starting structure.", "The lowest calculated mixture of competing phases rests on the fitted energy of Ti, with which that metal's compounds are usually off by 0.1 eV for each of its atoms, and seldom by over 0.3. Alloys and other metal-rich compounds of Ti are left out in r²SCAN+U+rVV10, and one of them might lower the mixture.", "The magnetic order is undecided, since the states that were compared may fill their orbitals differently.", "In its magnetic order, a distortion strains the crystal by up to 0.6%, which is averaged out in the structure that is given."]}, "run_times": {"this_property": ["r²SCAN single point, 2 runs (6 atoms, spin-polarised): 8 s (120 k-points) and 9 s (72 k-points) on 4 vCPUs (Intel Xeon).", "NumPy and SciPy, dipolar sum over the spin density: 4 s on 4 vCPUs (Intel Xeon).", "r²SCAN single point with force-theorem magnetic anisotropy, continued from the converged state (6 atoms, 120 k-points, 960-point k-mesh for the non-self-consistent bands, spin-polarised): 53 s on 4 vCPUs (Intel Xeon).", "Together these used 4.9 vCPU-minutes."]}}